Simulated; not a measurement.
{"formula": "PdVS2", "space_group": "P-6m2", "property": "surface energy and work function", "of": {"face": "(0 0 0 1)", "terminations": ["S, with V at 1.46 Å beneath it as cut", "Pd, with S at 2.29 Å beneath it as cut"]}, "method": {"name": "r²SCAN on a slab", "program": "dft", "known_error": "In our r²SCAN tests, work functions were 0.2 eV too low on average and up to 0.7 (37 faces of 16 crystals), and five elements' mean surface energies within 21% of measurement; compounds' are untested."}, "notes": ["The surface stress is rough: in our test on one face of a metal, it went from 0.8 to 1.9 N/m with the mesh and the thickness.", "The cut breaks 11.8 Pd–S (2.29 Å) bonds per nm², for the two new faces together.", "The slab's two sides differ, so its energy and stress are their means, and any pair of numbers is in the order of the terminations.", "The slab is bare and stoichiometric. A learned potential (PET-OMat) chose its cut and starting positions, from which r²SCAN relaxed it, with its middle held. A reconstruction may have been missed, and no other thickness was tried."], "structure": {"cell": {"a": 3.129, "c": 7.508}, "sites": [["Pd", "1a", 0, 0, 0], ["V", "1d", "1/3", "2/3", 0.5], ["S", "2g", 0, 0, 0.3052]], "relaxed_in": "r²SCAN", "starting_structure": "a calculated one from the Alexandria database", "slab": {"atoms": 8, "thickness_A": 15.0, "surface_cell": {"a": 3.13, "b": 3.13, "gamma": 120.0}}}, "values": {"mean_surface_energy_J_per_m2": 1.25, "work_function_eV": [5.89, 3.93], "mean_tensile_surface_stress_averaged_over_directions_N_per_m": -0.1, "outer_atoms_move_out_from_slab_middle_A": [{"S": 0.0}, {"Pd": -0.08}]}, "ground_state": {"method": "r²SCAN", "program": "dft", "energy_above_hull_meV_per_atom": 100, "magnetic_order": "none"}, "notes_on_the_results": {"notes": ["The remaining notes are on the crystal's structure and ground state.", "Another structure of this formula, one from OQMD in space group P6_3/mmc, lies 8 meV per atom below the crystal."]}, "run_times": {"this_property": ["The learned potential PET-OMat, first guess at the structure, which DFT may not use (4 atoms): 8 s on 4 vCPUs (AMD EPYC).", "The learned potential PET-OMat, screening and relaxations of candidate slabs, 3 runs (at most 96 atoms): from 24 s (1 face) to 3.8 min (12 faces) on 16 vCPUs, summing to 5.2 min.", "r²SCAN relaxation in a fixed cell, 3 runs (16 atoms, 60 k-points, cell with vacuum, 5 steps): 17 to 27 s each on 16 vCPUs (AMD EPYC), summing to 68 s.", "r²SCAN relaxation in a fixed cell (8 atoms, 144 k-points, cell with vacuum, 4 steps): 15 s on 4 vCPUs (AMD EPYC).", "r²SCAN single point, 3 runs (16 atoms, cell with vacuum): from 23 s (126 k-points) to 53 s (144 k-points) on 16 vCPUs, summing to 1.8 min.", "r²SCAN single point, 4 runs: from 15 s (4 atoms, 2,916 k-points) to 90 s (4 atoms, 3,276 k-points) on 4 vCPUs, summing to 3.1 min.", "Together these used 2.4 vCPU-hours.", "These runs were for 4 cuts of its faces together."]}}